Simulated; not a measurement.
{"formula": "K4AmP2S8", "space_group": "Ibam", "property": "Bader charges", "method": {"name": "r²SCAN+rVV10, with Bader's analysis of the density", "program": "our DFT code", "known_error": "In our tests on over 100 crystals, our DFT code's and VASP's mean charges of an element differed by 0.01 e in the median, and by about 0.3 e at most, in perchlorates, where our DFT code's match a calculation with all the electrons."}, "notes": ["A Bader charge is not an oxidation state: in a salt it's usually smaller, and in an alloy it also counts how the atoms share the space.", "Our own script averages the atoms' charges, and gives any maximum of the density on a bond between two like atoms of a non-metal or metalloid to those atoms.", "The values leave out spin–orbit coupling.", "The remaining notes are on the crystal's structure and ground state.", "Nearly all the compounds of Am from which the hull is built are copies of like elements' compounds, so a missing competing phase is likelier than usual.", "A partly filled 5f shell has several states in r²SCAN, and a calculation can end in one that is up to 0.1 eV per atom above the lowest, with another gap and another ranking of the magnetic orders. In our tests against measurement, r²SCAN bound trivalent americium too weakly, by about 0.8 eV for each Am atom, and tetravalent by 0.4. So it can make americium divalent where it really isn't.", "The ground state's moments on americium are the spins alone, without the orbital moments that spin–orbit coupling brings. In trivalent americium, the usual kind, the orbital moment cancels the spin, so americium may really have no moment.", "r²SCAN puts the filled 5f levels of americium too high and the empty ones too low, so the real gap may be much wider than r²SCAN's.", "With spin–orbit coupling a gap in r²SCAN+rVV10 is usually too narrow, so it needn't be nearer the real one than the gap without.", "r²SCAN+rVV10 can choose the wrong magnetic order, or give one to a crystal that really has none."], "caution": "The crystal's structure or ground state is in some doubt; see the notes after the results.", "structure": {"cell": {"a": 8.698, "b": 17.976, "c": 9.669}, "sites": [["K", "8g", 0, 0.2416, 0.25], ["K", "8j", 0.1209, 0.4174, 0], ["Am", "4a", 0, 0, 0.25], ["P", "8j", 0.203, 0.1291, 0], ["S", "8j", 0.0285, 0.8958, 0], ["S", "8j", 0.2451, 0.2403, 0], ["S", "16k", 0.2046, 0.4198, 0.3284]], "relaxed_in": "r²SCAN+rVV10", "starting_structure": "a guess, made by putting other elements into another crystal's structure, with its cell estimated from like compounds, by learned potentials and a fit to DFT's volumes"}, "values": {"mean_charges_e": {"K": 0.83, "Am": 1.49, "P": 1.59, "S": -1.0}, "mean_basin_volumes_Å3": {"K": 21.3, "Am": 22.7, "P": 10.0, "S": 31.3}}, "ground_state": {"method": "r²SCAN+rVV10", "program": "our DFT code", "energy_above_hull_meV_per_atom": 28, "magnetic_order": "antiferromagnetic", "kind_of_order_is_decided_in_this_method": false}, "notes_on_the_results": {"notes": ["The remaining notes are on the crystal's structure and ground state.", "The magnetic order is undecided, since the lowest states are too close to rank with confidence.", "The gap depends on the order: in r²SCAN+rVV10 and on the same k-points, another state, with a net moment of 7.0 μB per formula unit, has a gap that is 0.13 eV narrower."]}, "run_times": {"this_property": ["Our DFT code, r²SCAN+rVV10 single point with Bader charges (30 atoms, 72 k-points, spin-polarised): 2.5 min on 16 vCPUs (Intel Xeon)."]}}